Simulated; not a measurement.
{"formula": "MgTe2O5", "space_group": "Pbcn", "property": "point defect", "of": {"defect": "F on O's site", "site": ["O", "8d", 0.1897, 0.2051, 0.1832]}, "method": {"name": "r²SCAN supercell at one k-point, searched from several starting structures in PBEsol, corrected for its size, and set against HSE06's band edges", "program": "VASP 6.6.1, with our DFT code for the band edges and the permittivity, and pydefect 0.10.1 for the correction"}, "notes": ["The remaining notes are on the crystal's structure and ground state.", "The gap in r²SCAN is typically 20 to 30% too narrow, by our tests."], "caution": "Some of these results are doubtful; see the notes after them.", "structure": {"cell": {"a": 7.291, "b": 10.697, "c": 5.988}, "sites": [["Mg", "4c", 0, 0.0574, 0.25], ["Te", "8d", 0.1347, 0.3455, 0.009], ["O", "4c", 0, 0.4372, 0.25], ["O", "8d", 0.1485, 0.066, 0.5504], ["O", "8d", 0.1897, 0.2051, 0.1832]], "relaxed_in": "r²SCAN", "starting_structure": "a measured one from the Crystallography Open Database"}, "values": {"host_band_gap_eV": 3.37, "stable_charges": [1, -1], "transition_levels": [{"charges": "+1/-1", "above_valence_band_eV": 1.94, "below_conduction_band_eV": 1.42}], "formation_energy_with_fermi_level_at_valence_band_top_eV": {"+1": -0.47, "0": 1.65, "-1": 3.42}, "formation_energy_with_fermi_level_in_mid_gap_eV": 1.22, "growth_for_these_energies": {"favours_the_defect": "most", "chemical_potentials_from_elements_at_0_K_eV": {"F": -3.26, "O": -1.59}, "in_equilibrium_with": ["the phases into which the crystal would decompose, in its place", "elemental Te", "solid TeO₂ from the Materials Project", "solid Mg₂Te₃O₈ from the Materials Project", "solid MgF₂ from the Materials Project"]}, "capture_of_a_carrier": {"charge_before": -1, "captures": "hole", "zero_phonon_line_eV": 1.77, "relaxation_energy_eV": 1.33, "mean_phonon_energy_meV": 35, "huang_rhys_factor": null, "classical_barrier_to_nonradiative_capture_eV": 0.04, "emission_peak_if_radiative_eV": null, "emission_width_at_300_K_eV": null}}, "ground_state": {"method": "r²SCAN", "program": "our DFT code", "energy_above_hull_meV_per_atom": 10, "magnetic_order": "none"}, "notes_on_the_results": {"notes": ["Charges from +1 to −1 were calculated, in a supercell of 128 atoms whose images lie 12.9 Å apart. There, at one mean-value k-point, away from Γ, VASP relaxed 14 defect structures with PBEsol, and then, with r²SCAN, the best at each charge that the defect held. A relaxation stops, often at its first step in the second functional, once it is predicted to gain under 4 meV more in the first or 8 meV in the second, and that gain is counted. One that runs out of steps may have up to 50 meV left. The size correction (after Kumagai and Oba) uses a static permittivity of 8 to 21 by axis. Of three sites it is on the one that is lowest at a charge of +1, by 0.09 and 0.32 eV in PBEsol. Its other charges were started only there, and on another site its levels may differ.", "Aligned by the mean electrostatic potential, HSE06's valence-band top lies 0.41 eV below r²SCAN's, and its conduction-band bottom 0.24 eV above r²SCAN's, whose gap is 2.72 eV with the supercell's settings. These values leave out spin–orbit coupling, which narrows the ground state's gap by 0.05 eV. Unless it is said below, a deep level stays put while those edges move, so its depth changes by that edge's shift.", "The level (+1/−1) takes more than one electron at once (negative U), and there the charge 0 lies 0.18 eV higher.", "At a charge of +1, it has 1 Te at 2.11 Å and 1 Mg at 2.20 Å, where O had 1 Te at 1.87 Å and 1 Mg at 2.14 Å. At a charge of −1, it has 1 Mg at 2.04 Å and 1 Te at 2.35 Å, where O had 1 Te at 1.87 Å and 1 Mg at 2.14 Å, and lies 1.2 Å off the site.", "These energies put the crystal 11 meV per atom above its competing phases of other formulas, which is within the functional's error, so it is taken as level with them, which narrows the chemical potentials' range or fixes them.", "At a charge of −1 the defect can capture a hole from the valence-band top, which frees 1.77 eV. The atoms then move, by 12.8 amu^½ Å in mass-weighted distance, and give 1.33 eV to phonons, so the emission peaks at 0.43 eV. Of that relaxation, 0.26 eV is the correction for the cell's size, mostly for the ions' polarisation beyond it. The motion and its forces are only those within the cell. By the forces that set off that motion, the phonons' mean energy is 35 meV, and so the Huang–Rhys factor is 38. That makes the band 0.51 eV wide at half its height in the cold, and 0.66 eV at 300 K. The two states' parabolas cross 0.04 eV up, which is the classical barrier to capture without light. Any error in HSE06's gap passes into these energies. This capture is at the level (0/−1), 1.77 eV above the valence-band top and 1.60 eV below the conduction-band bottom. That isn't among the levels above, since the state at a charge of 0 misses being stable by 0.18 eV where it comes nearest. In that state, with one unpaired electron and 61% of the atoms' spin on one Te, it has 1 Mg at 2.04 Å and 1 Te at 2.30 Å, where O had 2 Te at 1.87 to 2.40 Å and 1 Mg at 2.14 Å (of which 1 Te is now 2.49 Å away), and lies 0.4 Å off the site. Stiff modes rule the phonons' mean energy, and far softer ones the atoms' motion, so that Huang–Rhys factor can't be trusted. By these energies so much of what the capture frees goes to phonons that it would hardly give light, so its peak and width are only for information. In our tests in GaN, this method's emission peaks were 0.15 to 0.9 eV too low.", "F₂ and O₂ are taken as no richer than at 1000 K and 1 bar, and all else is at 0 K. With the Fermi level less than 0.47 eV above the valence-band top its energy is below zero, so it would form until it had pushed the Fermi level back.", "Only the nearest neighbours are listed, so longer bonds may be left out. HSE06 often makes so wide a gap too narrow, by a few tenths of an eV or, in the widest, by over 2 eV, so levels may lie further from one edge or both than is given, and one just inside the true gap may be missed. The edges' error also passes into the formation energies of charged states, and of those with a shallow or localised carrier."], "on_the_method": {"known_error": "Twenty donors' levels were 0.15 eV from measured ones on average, but the seven deeper than 0.1 eV were 0.4 off and the worst 1.4; formation energies were 0.5 eV off for Schottky and Frenkel pairs, nearly all in halides, and a like calculation of neutral oxygen vacancies was 0.8 eV off."}}, "run_times": {"this_property": ["Our DFT code, r²SCAN single point (32 atoms, 24 k-points): 17 s on 4 vCPUs (AMD EPYC).", "Our DFT code, HSE06 single point with band energies (32 atoms, 24 k-points, bands at 1 k-point): 3.0 min on 16 vCPUs (AMD EPYC).", "Our DFT code, r²SCAN single point with band energies (32 atoms, 54 k-points, bands at 4 k-points): 11 s on 16 vCPUs (AMD EPYC).", "Our DFT code, r²SCAN DFPT Γ-point phonons, permittivity and Born charges with their ground state (32 atoms, 36 k-points, further k-points of its own for the field's response): 3.0 min on 16 vCPUs (Intel Xeon).", "pydefect, finite-size charge corrections, 14 runs: 2 to 3 s each on 4 vCPUs, summing to 37 s.", "Its runs, timed or not, include those on the perfect crystal, and any on an element, but not those behind its hull of competing phases."]}}